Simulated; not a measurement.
{"formula": "Cu2GaAlSe2S2", "space_group": "C2", "property": "point defect", "of": {"defect": "S vacancy"}, "method": {"name": "HSE06 supercell at one k-point, with the atoms held where r²SCAN left them after a search in PBEsol, and corrected for its size", "program": "VASP 6.6.1, with our DFT code for the band gap and the permittivities, and pydefect 0.10.1 for the correction", "known_error": "Seven anion vacancies' levels were 0.5 eV from measured ones on average."}, "notes": ["Charges from +2 to −4 were calculated, in a supercell of 48 atoms whose images lie 10.2 Å apart. There, at one mean-value k-point, away from Γ, VASP relaxed 19 defect structures with PBEsol, and then, with r²SCAN, the best at each charge that the defect held. A relaxation stops, often at its first step in the second functional, once it is predicted to gain under 4 meV more in the first or 8 meV in the second, and that gain is counted. One that runs out of steps may have up to 50 meV left. The size correction (after Kumagai and Oba) uses a static permittivity of 9.2 to 9.9 by axis.", "VASP then ran HSE06 on six of the defect's structures and on the perfect cell, with the atoms held. Those are the states that were stable in r²SCAN or might become so, and the hybrid hasn't tested any other charge. The valence-band top is the perfect cell's highest level, moved by r²SCAN's step from its k-point to the true top, and the gap of 2.2 eV is HSE06's by our DFT code.", "Only the nearest neighbours are listed, so longer bonds may be left out.", "The remaining notes are on the crystal's structure and ground state.", "r²SCAN puts Cu's and Ag's filled d levels too high, so such a compound's gap is typically 0.6 to 1.1 eV too narrow, and can close."], "caution": "Some of these results are doubtful; see the notes after them.", "structure": {"cell": {"a": 7.705, "b": 10.788, "c": 5.462, "beta": 135.1}, "sites": [["Cu", "2a", 0, 0, 0], ["Cu", "2b", 0, 0.2795, 0.5], ["Ga", "2a", 0, 0.5131, 0], ["Al", "2b", 0, 0.7711, 0.5], ["Se", "4c", 0.2442, 0.1417, 0.9971], ["S", "4c", 0.249, 0.8897, 0.5072]], "relaxed_in": "r²SCAN", "starting_structure": "a calculated one from the Materials Project"}, "values": {"host_band_gap_eV": 2.17, "stable_charges": [2, 0, -1, -2], "transition_levels": [{"charges": "+2/0", "above_valence_band_eV": 0.32, "below_conduction_band_eV": 1.85}, {"charges": "0/-1", "above_valence_band_eV": 1.72, "below_conduction_band_eV": 0.45}, {"charges": "-1/-2", "above_valence_band_eV": 1.85, "below_conduction_band_eV": 0.32}]}, "ground_state": {"method": "r²SCAN", "program": "our DFT code", "energy_above_hull_meV_per_atom": 30, "magnetic_order": "none"}, "notes_on_the_results": {"notes": ["As the Fermi level rises through the gap, the defect's charge goes from +2 to 0, then −1, then −2. (+2/0) lies 0.32 eV above the valence-band top and 1.85 eV below the conduction-band bottom. It takes more than one electron at once (negative U), and there the charge +1 lies 1.05 eV higher. (0/−1) lies 1.72 eV above the valence-band top and 0.45 eV below the conduction-band bottom. (−1/−2) lies 1.85 eV above the valence-band top and 0.32 eV below the conduction-band bottom.", "Counting from the valence-band top, the study from r²SCAN's energies, in the same gap, has (+2/0) at 0.35 eV; (0/−1) at 1.55 eV; (−1/−2) at 1.88 eV.", "At a charge of +2, its nearest Al (at first 2.28 Å away) moves about 0.9 Å outwards, its 2 nearest Cu (at first 2.29 Å away) move about 0.7 Å outwards, and its nearest Ga (at first 2.32 Å away) moves about 0.75 Å outwards. At a charge of 0, its nearest Al (at first 2.28 Å away) moves about 0.25 Å inwards, its 2 nearest Cu (at first 2.29 Å away) move about 0.6 Å outwards, and its nearest Ga (at first 2.32 Å away) moves about 0.55 Å inwards. At a charge of −1, with one unpaired electron and 62% of the atoms' spin on one Ga, two Cu, one Se and one Al, one Cu atom nearby moves 1.2 Å towards the site, and then has 1 Cu at 2.50 Å, 1 Ga at 2.50 Å, 1 Al at 2.54 Å and 2 Se at 2.71 to 2.74 Å, while one other Cu atom moves 0.6 Å towards the site. At a charge of −2, one Cu atom nearby moves 1.3 Å towards the site, and then has 1 Ga at 2.40 Å, 1 Al at 2.46 Å, 1 Cu at 2.47 Å and 2 Se at 2.76 to 2.88 Å, while one other Cu atom moves 0.7 Å.", "The charge −1 is stable by only 0.07 eV, which is within this method's error, so it may not be stable at all."]}, "run_times": {"this_property": ["Our DFT code, r²SCAN single point (8 atoms, 75 k-points): 11 s on 4 vCPUs (Intel Xeon 6975P-C).", "Our DFT code, HSE06 single point with band energies (8 atoms, 112 k-points, bands at 3 k-points): 2.0 min on 16 vCPUs (AMD EPYC).", "Our DFT code, r²SCAN single point with band energies (8 atoms, 128 k-points, bands at 4 k-points): 14 s on 4 vCPUs (AMD EPYC).", "Our DFT code, r²SCAN DFPT Γ-point phonons, permittivity and Born charges with their ground state (8 atoms, 128 k-points, further k-points of its own for the field's response): 93 s on 16 vCPUs (AMD EPYC).", "pydefect, finite-size charge corrections, 27 runs: 2 to 3 s each on 4 vCPUs, summing to 60 s.", "Its runs, timed or not, include those on the perfect crystal, and the semilocal search for the defect's structures."]}}